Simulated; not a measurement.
{"formula": "RbCuMgSe2", "space_group": "Cmme", "property": "electric field gradients and quadrupole couplings", "method": {"name": "r²SCAN+rVV10", "program": "dft", "known_error": "In our tests on 74 crystals, 83 quadrupole couplings of various elements lay typically 10% from the measured ones, and within 25% four times in five, though small ones can be far off."}, "notes": ["The gradients are for atoms at rest. Vzz is the tensor's principal value of largest size. A coupling is the size of eQVzz/h, for the isotope's tabulated quadrupole moment Q (Stone, IAEA, INDC(NDS)-0833, 2021).", "The remaining notes are on the crystal's structure and ground state.", "r²SCAN+rVV10 puts Cu's and Ag's filled d levels too high, so such a compound's gap is typically 0.6 to 1.1 eV too narrow, and can close."], "structure": {"cell": {"a": 6.329, "b": 14.227, "c": 5.861}, "sites": [["Rb", "4g", 0, 0.25, 0.2308], ["Cu", "4c", 0, 0, 0], ["Mg", "4b", 0.25, 0, 0.5], ["Se", "8m", 0, 0.1109, 0.7241]], "relaxed_in": "r²SCAN+rVV10", "starting_structure": "a calculated one from the Alexandria database"}, "values": {"sites": {"Rb": {"Vzz_1e21_V_per_m2": 1.52, "asymmetry": 0.14, "isotope": "87Rb", "quadrupole_coupling_size_MHz": 4.91, "highest_NQR_line_MHz": 2.46}, "Cu": {"Vzz_1e21_V_per_m2": -9.77, "asymmetry": 0.39, "Vzz_axis": "towards a neighbouring Se", "isotope": "63Cu", "quadrupole_coupling_size_MHz": 52.0, "highest_NQR_line_MHz": 26.6}, "Mg": {"Vzz_1e21_V_per_m2": 0.75, "asymmetry": 0.07, "isotope": "25Mg", "quadrupole_coupling_size_MHz": 3.63, "highest_NQR_line_MHz": 1.09}, "Se": {"Vzz_1e21_V_per_m2": 5.74, "asymmetry": 0.79}}}, "ground_state": {"method": "r²SCAN+rVV10", "program": "dft", "energy_above_hull_meV_per_atom": 39, "magnetic_order": "none"}, "notes_on_the_results": {"notes": ["By Löwdin's projections, Cu's d orbitals hold 9.82 electrons, and dxy + dx²−y² − (dxz + dyz)/2 − dz² is +0.14, with z along the axis of Vzz. These counts move charge from anions to cations, so they compare only between sites with like neighbours, and to about 0.03 electron. A positive imbalance makes Vzz more positive, but uneven p orbitals, which aren't counted, often outweigh it."]}, "run_times": {"this_property": ["r²SCAN+rVV10 single point with electric field gradients (10 atoms, 160 k-points): 34 s on 4 vCPUs (Intel Xeon).", "r²SCAN+rVV10 single point (10 atoms, 160 k-points): 40 s on 4 vCPUs (Intel Xeon).", "Together these used 4.9 vCPU-minutes."]}}